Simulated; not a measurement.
{"formula": "PbF2", "space_group": "Fm-3m", "property": "a first look at the phonon spectrum and its stability", "method": {"name": "harmonic phonons in a learned potential, starting from the crystal as relaxed in r²SCAN", "program": "the learned potential PET-OMat", "settings": {"potential": "PET-OMat"}, "run_in": "PET-OMat", "by_quantity": ["standard entropy: PET-OMat, harmonic, on a structure that the potential relaxed and DFT didn't, at 298 K", "heat capacity: PET-OMat, harmonic, at constant volume, on a structure that the potential relaxed and DFT didn't, at 298 K", "highest phonon at Γ without LO–TO splitting: PET-OMat, harmonic, on a structure that the potential relaxed and DFT didn't"], "in_general": "The potential, and not DFT, relaxes the crystal. Force constants come from moving each atom in a supercell. A potential has no electric fields or spins, so the LO–TO splitting is missing. In PET-MAD, 14 of 217 non-magnetic crystals known at room temperature have imaginary modes, and nine in ten of the stable ones' entropies lie within 8% of measured ones (CRC Handbook; Robie and Hemingway, 1995). The potential gives the forces, and no DFT is run. Our own scripts relax the crystal, and find the force constants and frequencies at the calculated wavevectors. phonopy interpolates, and the scripts sum over its modes."}, "notes": ["Dispersion: every mode's frequency in cm⁻¹ along three lines from Γ, in the reciprocal axes of the conventional cell, up to the wave that doubles the primitive cell. A point with * is interpolated."], "values": {"has_no_imaginary_phonon_by_a_learned_potential": true, "lowest_optical_phonon_at_Γ_(negative_if_imaginary)_by_a_learned_potential_in_cm⁻¹": 96, "highest_phonon_at_Γ_without_the_LO_shift_by_a_learned_potential_in_cm⁻¹": 237, "lowest_phonon_among_the_waves_that_double_the_cell_(negative_if_imaginary)_by_a_learned_potential_in_cm⁻¹": 43, "most_imaginary_phonon_(negative_or_0_if_there_is_none)_by_a_learned_potential_in_cm⁻¹": 0, "top_of_the_phonon_spectrum_by_a_learned_potential_in_cm⁻¹": 328, "mean_phonon_frequency_by_a_learned_potential_in_cm⁻¹": 142, "ratio_of_the_lowest_phonon_gap's_upper_edge_to_its_lower_(1_if_there_is_no_gap)_by_a_learned_potential": 1, "zero-point_energy_by_a_learned_potential_in_meV_per_atom": 26.4, "vibrational_entropy_at_298_K_by_a_learned_potential_in_J/(K·mol_of_atoms)": 39.0, "harmonic_heat_capacity_at_298_K_by_a_learned_potential_in_J/(K·mol_of_atoms)": 23.8}, "structure": {"cell": {"a": 5.921}, "sites": [["Pb", "4a", 0, 0, 0], ["F", "8c", 0.25, 0.25, 0.25]], "relaxed_in": "r²SCAN", "starting_structure": "a measured one from the Crystallography Open Database"}, "notes_on_the_results": {"notes": ["Harmonic phonons in the learned potential PET-OMat, which learned PBE, from moving each atom in a supercell at least 16 Å across. The potential itself relaxed the crystal, to 17.95 Å³ per atom, and every value here is for that structure, which DFT didn't relax. The potential has no electric fields, so a polar insulator's LO–TO splitting is missing, and the top of its spectrum may be too low.", "Stability: no mode is imaginary at the wavevectors that were calculated, and the interpolation finds none between them, though it can miss a weak instability to a uniform strain.", "At Γ the optical modes are at 96 (×3) and 237 (×3) cm⁻¹. The whole spectrum's top is 328 cm⁻¹.", "On the zone's boundary, where a wave doubles the cell, the lowest mode at each point is 43 cm⁻¹ at L and 51 cm⁻¹ at X. The softest has 100% of its kinetic energy on Pb, and moves the atoms mostly across the wavevector. Pb moves furthest.", "The spectrum has no gap wider than 6 cm⁻¹.", "The mean frequency is 142 cm⁻¹. By element it is 72 for Pb and 177 for F. At 298 K the root-mean-square displacement along one axis is 0.113 Å for Pb and 0.143 Å for F.", "The zero-point energy is 26.4 meV per atom, and the vibrational free energy, with it, is −40 meV per atom at 298 K, −191 at 600 K and −452 at 1000 K. At 298 K the entropy is 39.0 and the heat capacity at constant volume 23.8 J/(K·mol of atoms), which is 95% of 3R. These leave out anharmonicity, thermal expansion and any part of the electrons or spins.", "Along (ζ, 0, 0), ζ = 0: 0 (×3), 96 (×3), 237 (×3); ζ = 1/4*: 22 (×2), 49, 110 (×2), 223, 225, 228 (×2); ζ = 1/2: 41 (×2), 90, 95 (×2), 187, 213 (×2), 318; ζ = 3/4*: 45 (×2), 101 (×2), 117, 131, 190 (×2), 324; ζ = 1: 51 (×2), 96, 126, 144 (×2), 156 (×2), 313.", "Along (ζ, ζ, 0), ζ = 0: as above; ζ = 1/4*: 27, 35, 66, 114, 120, 214, 221, 226, 271; ζ = 1/2: 43, 68, 93, 96, 134, 158, 197, 204, 298; ζ = 3/4*: 53, 77, 101, 112, 121, 149, 170, 172, 303; ζ = 1: 51 (×2), 96, 126, 144 (×2), 156 (×2), 313.", "Along (ζ, ζ, ζ), ζ = 0: as above; ζ = 1/8*: 19 (×2), 44, 105 (×2), 204, 231 (×2), 232; ζ = 1/4: 35 (×2), 77, 106 (×2), 201, 222 (×2), 304; ζ = 3/8*: 41 (×2), 95, 106 (×2), 171, 215 (×2), 307; ζ = 1/2: 43 (×2), 95, 118 (×2), 166, 207 (×2), 282."]}, "run_times": {"this_calculation": ["The learned potential PET-OMat, relaxation, and finite-displacement phonons in a supercell (192 atoms, 18 displacements): 15 s on 4 vCPUs (AMD EPYC).", "phonopy, phonon spectrum and thermal properties from given force constants (3 atoms): 2 s on 4 vCPUs (AMD EPYC).", "phonopy, phonon dispersion from given force constants (3 atoms): 2 s on 4 vCPUs (AMD EPYC).", "Together these used 76 vCPU-seconds."]}}